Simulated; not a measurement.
{"material": "monolayer PdS₂ on Co(10-10)", "family": "contacts to monolayer semiconductors", "design": {"channel": "PdS2", "contact": "Co", "face": "(10-10)"}, "method": "r²SCAN+rVV10 with PAW at 420 eV and 0.1 eV of Gaussian smearing relaxes one sheet on a slab at least 6.5 Å thick, from a structure that the learned potential PET-MAD has chosen and relaxed. A metal's values are the mean of two thicknesses. The free sheet's band edges are HSE06's, with spin–orbit shifts from r²SCAN in VASP.", "check_against_measurements": {"summary": "Against published spectra of 18 monolayers on clean conductors (such as those of Bruix et al.), hole barriers were 0.20 eV off (root mean square, and 0.64 at worst), and the change from one channel to another 0.13 eV off, while three monolayer transistors' electron barriers (Xing et al. and Liu et al.) were 0.16 to 0.63 eV under the calculated ones. The change from one contact to another is much less sure: in those spectra it was 0.23 eV off, no better than predicting no change (0.20), and in devices, mostly of thicker flakes that were calculated as one sheet, it was 0.34 eV off against 0.42, a gain that rests on one laboratory's series, with only 5 of 14 large calculated changes measured at half their size or more. One more measured contact gave no result, as its relaxation didn't settle. A later comparison, with one spectrum each of MoSSe, WSSe, PtTe₂, phosphorene, arsenene and PbI₂ (such as that of Sakano et al.), was worse: their hole barriers were 0.38 eV off (0.73 for phosphorene), and a change of channel 0.41 eV, against 0.73 for predicting none. Beyond those, only the dichalcogenides of Mo and W, PtSe₂, InSe and GaSe were compared. The other properties, the metallic compounds and most of the other contacts weren't.", "properties": {"electron barrier": {"bar": "missed, with an error of 0.23 eV in a change of contact in spectra, against 0.20 for predicting no change, though it met the bar in devices and, over all the spectra, for a change of channel", "least_change_taken_as_resolved": "0.45 eV"}, "hole barrier": {"bar": "missed, with an error of 0.23 eV in a change of contact in spectra, against 0.20 for predicting no change, though it met the bar in devices and, over all the spectra, for a change of channel", "least_change_taken_as_resolved": "0.45 eV"}}, "failed": {"a barrier's change between two contacts, against spectra": "an error in a change of 0.23 eV, against a bar of 0.40 and 0.20 for predicting no change, though it beat that against devices"}}, "no_result": "The atoms were still rearranging after 13 steps of relaxation.", "run_times": ["starting structure from the learned potential PET-MAD, 2 runs (150 to 180 atoms): 180 to 195 s each on 16 vCPUs (AMD EPYC).", "r²SCAN+rVV10 relaxation in our DFT code, 6 runs (150 to 180 atoms): 5,493 to 7,473 s each on 60 vCPUs (AMD EPYC, Intel Xeon)."]}